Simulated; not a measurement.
{"formula": "Ba3Sr4O7", "space_group": "Immm", "property": "point defect", "of": {"defect": "F on O's site", "site": ["O", "4j", 0.5, 0, 0.0735]}, "method": {"name": "HSE06 supercell at one k-point, with the atoms held where r²SCAN left them after a search in PBEsol, and corrected for its size", "program": "VASP 6.6.1, with our DFT code for the band gap and the permittivities, and pydefect 0.10.1 for the correction", "known_error": "Twenty donors' levels were 0.13 eV from measured ones on average, but the eight deeper than 0.1 eV were 0.3 off and the worst 1.2."}, "notes": ["Only the nearest neighbours are listed, so longer bonds may be left out.", "The remaining notes are on the crystal's structure and ground state.", "The gap in r²SCAN is typically 20 to 30% too narrow, by our tests."], "caution": "Some of these results are doubtful; see the notes after them.", "values": {"host_band_gap_eV": 3.86, "stable_charges": [1, 0], "transition_levels": [{"charges": "+1/0", "above_valence_band_eV": 3.86, "below_conduction_band_eV": 0.0, "kind": "shallow donor"}]}, "structure": {"cell": {"a": 3.763, "b": 5.336, "c": 26.466}, "sites": [["Ba", "2a", 0, 0, 0], ["Ba", "4i", 0, 0, 0.1451], ["Sr", "4i", 0, 0, 0.2852], ["Sr", "4i", 0, 0, 0.4282], ["O", "2d", 0.5, 0, 0.5], ["O", "4j", 0.5, 0, 0.0735], ["O", "4j", 0.5, 0, 0.2221], ["O", "4j", 0.5, 0, 0.3597]], "relaxed_in": "r²SCAN", "starting_structure": "a calculated one from the Materials Project"}, "ground_state": {"method": "r²SCAN", "program": "our DFT code", "energy_above_hull_meV_per_atom": 36, "magnetic_order": "none"}, "notes_on_the_results": {"notes": ["Charges from +1 to −1 were calculated, in a supercell of 84 atoms whose images lie 11.3 Å apart. There, at one mean-value k-point, away from Γ, VASP relaxed twelve defect structures with PBEsol, and then, with r²SCAN, the best at each charge that the defect held. A relaxation stops, often at its first step in the second functional, once it is predicted to gain under 4 meV more in the first or 8 meV in the second, and that gain is counted. One that runs out of steps may have up to 50 meV left. The size correction (after Kumagai and Oba) uses a static permittivity of 28 to 43 by axis. Of three sites it is on the one that is lowest at a charge of +1, by 0.11 and 0.13 eV in PBEsol. Its other charges were started only there, and on another site its levels may differ. Of the four sites that O has, only three were calculated.", "VASP then ran HSE06 on two of the defect's structures and on the perfect cell, with the atoms held. Those are the states that were stable in r²SCAN or might become so, and the hybrid hasn't tested any other charge. The valence-band top is the perfect cell's highest level, moved by r²SCAN's step from its k-point to the true top, and the gap of 3.9 eV is HSE06's by our DFT code.", "As the Fermi level rises through the gap, the defect's charge goes from +1 to 0. (+1/0) is shallow: no deeper state of its electron was found, and a hydrogen-like model with a calculated band mass of 0.5 free-electron masses binds it by under 0.01 eV. No negative state was found to be stable in the gap.", "Counting from the valence-band top, the study from r²SCAN's energies, in the same gap, has (+1/0) shallow, under 0.01 eV from the conduction-band bottom by a hydrogen-like model.", "At a charge of +1, it has 4 Ba at 2.77 Å and 2 Sr at 2.76 to 2.80 Å, where O had 4 Ba at 2.67 to 2.71 Å and 2 Sr at 2.67 Å.", "In HSE06 some of the charge is in a band at a charge of 0, so that state is left out.", "At a charge of −1 the extra electrons spread widely from each of the search's usual starting structures that settled in PBEsol, whose conduction band lies too low. So four distorted starting structures were relaxed again at a k-point where that band lies 0.54 eV higher. None gave a settled structure with those electrons localised in the gap. A DX centre isn't ruled out.", "These further numbers aren't settled. A state at a charge of 0 isn't counted, since some of the charge is in a band. If it is counted, then by HSE06's own states, at +1 and 0, (+1/0) lies 0.06 eV below the conduction-band bottom. The energy of so spread an electron depends on the cell. At its one k-point, the perfect crystal's lowest empty level lies 0.10 eV above the conduction-band bottom, and the electron gains up to 0.08 eV by exchange with itself.", "A shallow level's depth isn't the hybrid's own, since the model takes its mass and permittivity from the study in r²SCAN. HSE06 often makes so wide a gap too narrow, by a few tenths of an eV or, in the widest, by over 2 eV, so levels may lie further from one edge or both than is given, and one just inside the true gap may be missed."]}, "run_times": {"this_property": ["Our DFT code, r²SCAN single point (14 atoms, 48 k-points): 7 s on 4 vCPUs (Intel Xeon 6975P-C).", "Our DFT code, HSE06 single point with band energies (14 atoms, 49 k-points, bands at 3 k-points): 86 s on 16 vCPUs (AMD EPYC).", "Our DFT code, r²SCAN single point with band energies (14 atoms, 120 k-points, bands at 4 k-points): 12 s on 4 vCPUs (Intel Xeon 6975P-C).", "Our DFT code, r²SCAN DFPT Γ-point phonons, permittivity and Born charges with their ground state (14 atoms, 49 k-points, further k-points of its own for the field's response): 91 s on 4 vCPUs (Intel Xeon 6975P-C).", "pydefect, finite-size charge corrections, 12 runs: 2 to 3 s each on 4 vCPUs, summing to 31 s.", "Its runs, timed or not, include those on the perfect crystal, and the semilocal search for the defect's structures."]}}